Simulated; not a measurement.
{"material": "amorphous In₃₅Sn₃₄Zn₃₁ oxide", "family": "amorphous oxide semiconductors", "design": {"base": "In", "second": "Sn", "second_percent": 34, "third": "Zn", "third_percent": 31, "fourth": null, "fourth_percent": 0}, "nominal_atomic_percent": {"In": 13.92, "O": 60.24, "Sn": 13.52, "Zn": 12.33}, "method": "One cell of this glass, which learned potentials quenched from the melt and DFT then relaxed. One cell's values scatter about the glass's. Springs kept the hot anions from pairing. So fast a quench leaves more disorder than a real glass has, and the composition may really crystallise or unmix. VASP then calculated the cells in r²SCAN+rVV10 at one k-point, without spin. A cell counts as relaxed if no force is over 0.15 eV/Å. A learned potential proposes how the ions follow a strain or a field, and directions in which it slides are pinned. That can leave one cell's modulus a fifth too high. The moduli are Voigt's averages, an upper bound. Neighbours are counted within 1.32 times the cation's usual distance to its three nearest anions, and their means are over the cations. The mean bond length averages each kind of bond's median. The formation energy is from the elements' crystals and molecules, whose runs had their own cutoff and k-meshes, with no correction. The electrons' responses are plain r²SCAN's. The spectrum is of independent electrons on a finer mesh, with the empty bands raised by HSE06's shift. Tauc's line is fitted where α is 30,000 to 200,000 per cm, and no gap is given where it ends well below the cells' lowest transitions. The index is at 633 nm, from ε∞ in a finite field, with that spectrum's dispersion.", "check_against_measurements": {"summary": "Against measurements on dense films and bulk glasses of oxides and oxynitrides, this method's mean error, and its root-mean-square error in a change, were: density 1% low and 5% (45 cases); Young's modulus 18% low and 21% (29 cases); index 1% high and 3% (34 cases); dielectric constant κ 3% low and 37% (76 cases); Tauc gap 13% low and 23% (31 cases, and 1 with no value). Over amorphous materials of all sorts, they were 1% high and 2% for 50 bond lengths, and 1% high and 13% for 53 coordination numbers. No formation energy or thermal conductivity was compared.", "properties": {"density": {"bar": "met", "least_change_taken_as_resolved": "12%"}, "Young's modulus": {"bar": "missed, with an error in a change of 21% (23% among films), against a bar of 11% and 64% for predicting no change", "least_change_taken_as_resolved": "26%"}, "refractive index": {"bar": "missed, with an error in a change of 4.1% among films, against a bar of 3.5% and 19% for predicting no change", "least_change_taken_as_resolved": "7%"}, "dielectric constant κ": {"bar": "missed, with an error in a change of 37% (45% among films), against a bar of 15% and 90% for predicting no change", "least_change_taken_as_resolved": "57%"}, "mean bond length": {"bar": "missed, with an error in a change of 2.7% among films, against a bar of 2% and 22% for predicting no change", "least_change_taken_as_resolved": "4%"}, "mean coordination number": {"bar": "missed, with an error in a change of 13% (15% among films), against a bar of 10% and 69% for predicting no change", "least_change_taken_as_resolved": "17%"}}}, "atoms_in_the_cell": {"In": 14, "O": 62, "Sn": 14, "Zn": 13}, "density_g_per_cm3": 6.615, "youngs_modulus_gpa": 118.371, "mean_coordination": 5.415, "mean_bond_length_angstrom": 2.088, "formation_energy_ev_per_atom": -1.707, "bulk_modulus_gpa": 125.608, "shear_modulus_gpa": 44.072, "failures": [], "structure_from_the_learned_potential": {"cubic_cell_side_angstrom": 10.879, "positions_angstrom": {"In": [[3.495, 3.571, 9.049], [5.571, 3.658, 2.098], [5.2, 6.292, 0.349], [8.765, 6.168, 5.94], [2.436, 8.598, 6.486], [7.9, 0.8, 2.599], [8.371, 1.41, 7.328], [10.462, 4.46, 9.201], [0.583, 7.801, 2.49], [8.618, 9.849, 9.219], [4.404, 9.754, 3.75], [7.018, 4.296, 8.957], [8.453, 8.392, 2.731], [0.564, 8.901, 10.166]], "O": [[0.762, 10.091, 6.622], [4.289, 7.917, 7.54], [7.328, 7.351, 7.097], [10.025, 1.133, 5.886], [5.543, 2.89, 8.959], [1.869, 7.795, 0.679], [3.56, 2.175, 6.348], [2.288, 10.211, 10.205], [2.985, 8.408, 4.359], [0.467, 4.769, 0.44], [9.703, 7.977, 9.254], [6.426, 4.571, 0.395], [8.446, 10.198, 7.095], [7.292, 4.731, 3.036], [3.362, 3.021, 2.387], [4.575, 5.759, 2.446], [8.698, 3.159, 8.42], [1.928, 6.606, 5.769], [9.964, 7.911, 5.986], [8.776, 3.346, 1.102], [0.761, 3.081, 6.005], [10.499, 5.535, 7.3], [3.716, 1.905, 10.404], [6.016, 6.098, 9.027], [3.72, 5.176, 7.498], [0.029, 9.528, 1.364], [7.596, 0.883, 9.561], [7.694, 7.308, 4.376], [1.616, 7.861, 8.443], [6.284, 1.775, 1.301], [1.572, 4.301, 8.55], [8.417, 9.971, 4.23], [1.203, 1.486, 1.14], [2.851, 10.542, 2.19], [10.545, 2.531, 10.177], [4.863, 8.649, 2.059], [5.087, 6.503, 5.053], [0.065, 3.812, 3.117], [8.103, 2.17, 4.063], [5.625, 9.723, 5.526], [1.91, 1.539, 8.355], [8.67, 5.432, 10.031], [7.038, 7.083, 1.378], [2.727, 4.41, 4.718], [1.702, 1.271, 4.287], [0.331, 9.438, 3.927], [9.638, 6.781, 2.071], [5.291, 3.496, 4.194], [6.798, 4.793, 6.653], [5.166, 0.128, 8.365], [3.193, 10.566, 6.666], [1.855, 6.184, 2.761], [7.899, 9.976, 1.497], [10.428, 10.64, 9.556], [6.622, 1.901, 6.339], [8.979, 4.159, 5.34], [3.479, 5.297, 10.396], [4.685, 0.864, 4.233], [5.032, 10.412, 0.087], [6.973, 8.739, 9.727], [4.29, 7.924, 10.261], [10.085, 1.312, 2.772]], "Sn": [[0.822, 0.057, 2.631], [3.324, 6.405, 4.156], [1.572, 1.119, 6.426], [8.246, 5.365, 1.246], [3.436, 9.219, 0.677], [5.038, 0.605, 6.329], [5.447, 6.315, 7.025], [9.957, 9.878, 5.563], [10.748, 3.014, 1.269], [10.124, 2.658, 4.541], [3.523, 2.506, 4.374], [7.044, 3.54, 5.059], [1.659, 4.821, 6.616], [5.665, 1.269, 10.205]], "Zn": [[5.288, 9.017, 8.818], [0.891, 1.046, 9.927], [6.386, 9.094, 0.726], [3.163, 1.437, 1.258], [3.161, 6.738, 8.933], [7.261, 8.816, 5.727], [2.028, 5.835, 0.635], [8.655, 2.245, 10.318], [3.223, 0.144, 8.739], [7.879, 7.088, 9.111], [10.765, 7.449, 7.682], [6.255, 6.384, 3.414], [1.887, 4.265, 2.907]]}}, "structure_relaxed_by_dft": {"cubic_cell_side_angstrom": 10.866, "positions_angstrom": {"In": [[3.477, 3.552, 9.033], [5.566, 3.659, 2.093], [5.197, 6.279, 0.331], [8.762, 6.171, 5.914], [2.413, 8.589, 6.473], [7.89, 0.793, 2.6], [8.367, 1.406, 7.331], [10.434, 4.441, 9.18], [0.594, 7.795, 2.485], [8.607, 9.837, 9.221], [4.396, 9.747, 3.751], [7.003, 4.291, 8.95], [8.451, 8.389, 2.717], [0.572, 8.901, 10.158]], "O": [[0.762, 10.087, 6.613], [4.271, 7.903, 7.512], [7.32, 7.322, 7.087], [10.006, 1.134, 5.879], [5.532, 2.889, 8.95], [1.878, 7.792, 0.686], [3.566, 2.184, 6.351], [2.289, 10.202, 10.198], [2.968, 8.399, 4.339], [0.465, 4.762, 0.439], [9.696, 7.964, 9.277], [6.428, 4.559, 0.384], [8.432, 10.177, 7.088], [7.289, 4.734, 3.027], [3.367, 3.022, 2.381], [4.572, 5.753, 2.428], [8.687, 3.156, 8.419], [1.922, 6.6, 5.759], [9.961, 7.905, 5.983], [8.768, 3.339, 1.113], [0.757, 3.077, 5.999], [10.476, 5.521, 7.283], [3.703, 1.904, 10.391], [5.995, 6.091, 9.022], [3.711, 5.156, 7.486], [0.025, 9.522, 1.362], [7.583, 0.876, 9.552], [7.69, 7.311, 4.364], [1.611, 7.856, 8.444], [6.291, 1.782, 1.298], [1.56, 4.3, 8.547], [8.403, 9.969, 4.211], [1.21, 1.49, 1.147], [2.842, 10.522, 2.197], [10.525, 2.525, 10.169], [4.869, 8.629, 2.072], [5.082, 6.488, 5.044], [0.067, 3.806, 3.119], [8.086, 2.172, 4.055], [5.622, 9.716, 5.517], [1.915, 1.545, 8.344], [8.667, 5.428, 10.022], [7.038, 7.08, 1.367], [2.722, 4.405, 4.716], [1.713, 1.269, 4.285], [0.322, 9.431, 3.927], [9.64, 6.769, 2.079], [5.285, 3.502, 4.187], [6.766, 4.764, 6.659], [5.168, 0.122, 8.359], [3.192, 10.552, 6.646], [1.856, 6.173, 2.751], [7.896, 9.971, 1.474], [10.418, 10.637, 9.53], [6.622, 1.892, 6.332], [8.968, 4.161, 5.335], [3.476, 5.279, 10.381], [4.69, 0.872, 4.224], [5.023, 10.416, 0.115], [6.959, 8.728, 9.705], [4.288, 7.918, 10.246], [10.072, 1.309, 2.777]], "Sn": [[0.822, 0.06, 2.632], [3.322, 6.396, 4.141], [1.576, 1.121, 6.415], [8.247, 5.359, 1.249], [3.441, 9.209, 0.682], [5.038, 0.607, 6.327], [5.432, 6.296, 7.016], [9.936, 9.869, 5.558], [10.738, 3.006, 1.27], [10.103, 2.658, 4.537], [3.527, 2.511, 4.372], [7.03, 3.534, 5.059], [1.653, 4.817, 6.609], [5.656, 1.273, 10.198]], "Zn": [[5.285, 8.995, 8.779], [0.901, 1.05, 9.927], [6.377, 9.078, 0.719], [3.172, 1.428, 1.265], [3.154, 6.732, 8.922], [7.25, 8.808, 5.731], [2.025, 5.826, 0.625], [8.632, 2.238, 10.317], [3.221, 0.139, 8.735], [7.869, 7.076, 9.1], [10.74, 7.43, 7.692], [6.244, 6.398, 3.399], [1.886, 4.257, 2.895]]}}, "run_times": ["melt and quench on the learned potential PET-MAD-S 1.6 (with VASP's single points, to correct its pressure), 6 runs (98 to 103 atoms): 2,288 to 7,442 s each on 16 vCPUs (AMD EPYC, Intel Xeon).", "r²SCAN+rVV10 relaxation in VASP, 6 runs (98 to 103 atoms): 1,217 to 11,896 s each on 16 vCPUs (AMD EPYC, Intel Xeon).", "r²SCAN response to a field in VASP, 4 runs (98 to 103 atoms): 1,601 to 4,641 s each on 16 vCPUs (AMD EPYC, Intel Xeon).", "r²SCAN+rVV10 force constants in VASP, 4 runs (98 to 103 atoms): 1,538 to 2,183 s each on 16 vCPUs (AMD EPYC, Intel Xeon).", "r²SCAN+rVV10 elastic constants in VASP, 6 runs (98 to 103 atoms): 2,495 to 6,685 s each on 16 vCPUs (AMD EPYC, Intel Xeon).", "HSE06 levels in VASP, 4 runs (98 to 103 atoms): 263 to 393 s each on 16 vCPUs (AMD EPYC).", "r²SCAN optical spectrum in VASP, 4 runs (98 to 103 atoms): 1,387 to 2,728 s each on 16 vCPUs (AMD EPYC)."]}